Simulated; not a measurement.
{"formula": "ZnSe", "space_group": "Fm-3m", "property": "electron–phonon coupling and superconductivity", "method": {"name": "An attempt at harmonic phonons and their coupling to the electrons by linear response in r²SCAN, without spin–orbit coupling", "program": "dft", "known_error": "In our tests, several metals that have been made had an imaginary phonon in PBEsol, and of the 48 that didn't, three had one in r²SCAN."}, "values": {"electron_phonon_coupling_lambda": null, "superconducting_temperature_K": null}, "structure": {"cell": {"a": 5.316}, "sites": [["Zn", "4a", 0, 0, 0], ["Se", "4b", 0.5, 0.5, 0.5]], "relaxed_in": "r²SCAN", "starting_structure": "a calculated one from the Materials Cloud three-dimensional crystals database, as copied in the data set Massive Atomic Diversity"}, "ground_state": {"method": "r²SCAN", "program": "dft", "energy_above_hull_meV_per_atom": 319, "magnetic_order": "none"}, "notes_on_the_results": {"notes": ["No value is given. In r²SCAN it has an imaginary harmonic phonon, of 10.1i meV at q = (0.5, 0.5, 0.5) in the reciprocal axes of the cell that is given. The crystal may distort, or be held by its atoms' own motion, or the functional may be wrong. Over the two modes of that frequency, Se has 100% of the atoms' mean square displacement. Of the mean square motion between Se and its nearest neighbours (Zn), 33% is along the bonds and the rest across them.", "The remaining notes are on the crystal's structure and ground state.", "The crystal lies 319 meV per atom above another structure of this formula, a measured one (COD 9008857) in space group F-43m."]}, "run_times": {"this_property": ["r²SCAN single point (2 atoms, 6×6×6 k-mesh): 3 s on 4 vCPUs (Intel Xeon 6975P-C).", "r²SCAN relaxation, 2 runs (2 atoms, 2 steps): 6 s (13×13×13 k-mesh) and 6 s (18×18×18 k-mesh) on 4 vCPUs (Intel Xeon).", "r²SCAN DFPT electron–phonon coupling with its ground state, Boltzmann resistivity and Eliashberg equations, stopped early after an imaginary phonon (2 atoms, 12×12×12 k-mesh, 4×4×4 q-mesh): 41 s on 16 vCPUs (Intel Xeon).", "Together these used 12 vCPU-minutes."]}}